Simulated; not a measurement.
{"formula": "Cu2AsO4", "space_group": "I4_1/amd", "property": "magnetic ordering temperature, exchange couplings and magnons", "method": {"name": "r²SCAN linear response, with a classical Monte Carlo", "program": "The DFT code and UppASD 6.0.2"}, "notes": ["These values belong to the calculated collinear order, which may well not be the real one, and another order would have others.", "The spins are turned slightly, with all the electrons free to relax, and the energy is mapped on E = −Σ J e·e over pairs of unit vectors, so a positive J favours parallel spins.", "The response leaves out the U with which the crystal was relaxed.", "The Curie–Weiss temperature is much rougher than an ordering temperature, and can have the wrong sign where couplings compete.", "A coupling's neighbours are the number of such pairs that an atom of its first site has, on average.", "The remaining notes are on the crystal's structure and ground state.", "r²SCAN+U can choose the wrong magnetic order, or give one to a crystal that really has none."], "caution": "Some of these results are doubtful; see the notes after them.", "structure": {"origin_choice": 2, "cell": {"a": 5.662, "c": 9.699}, "sites": [["Cu", "8c", 0, 0, 0], ["As", "4b", 0, 0.25, 0.375], ["O", "16h", 0, -0.0023, 0.7257]], "relaxed_in": "r²SCAN+U (U = 3 eV on Cu)", "starting_structure": "a calculated one from the Open Quantum Materials Database"}, "values": {"curie_temperature_K": 91, "mean_field_temperature_K": 140, "curie_weiss_temperature_K": 140, "model_keeps_the_order": true, "magnon_bandwidth_meV": 263, "spin_wave_stiffness_meV_Å2": 361, "exchange_stiffness_pJ_per_m": 1.9, "mean_spins_with_what_they_induce_μB": {"Cu": 0.5}, "chief_couplings": [{"pair": "Cu–Cu", "distance_Å": 2.83, "neighbours": 2, "J_meV": 2.7}, {"pair": "Cu–Cu", "distance_Å": 3.14, "neighbours": 4, "J_meV": -0.21}, {"pair": "Cu–Cu", "distance_Å": 5.09, "neighbours": 8, "J_meV": -0.03}, {"pair": "Cu–Cu", "distance_Å": 5.66, "neighbours": 2, "J_meV": 11.9}, {"pair": "Cu–Cu", "distance_Å": 5.66, "neighbours": 2, "J_meV": 1.8}, {"pair": "Cu–Cu", "distance_Å": 6.33, "neighbours": 4, "J_meV": 0.48}, {"pair": "Cu–Cu", "distance_Å": 6.48, "neighbours": 4, "J_meV": 0.7}]}, "ground_state": {"method": "r²SCAN+U", "program": "dft", "energy_above_hull_meV_per_atom": 59, "magnetic_order": "ferromagnetic", "kind_of_order_is_decided_in_this_method": false}, "notes_on_the_results": {"notes": ["An oxide or a halide without a gap is often a false metal, whose couplings can be far from the real crystal's.", "In this calculation it is a metal.", "All of one atom's couplings add up to: Cu +36.3 meV. The model fades them out between 12 and 24 Å, and each sum is of the faded ones, though the chief couplings are given whole.", "In the model this order is stable against every small turn, so no spiral, canting or other order lies lower.", "Moments this small change their size as they turn, which the model leaves out, so the temperatures may be wrong by a factor of two or more.", "The magnons are from linear spin-wave theory without anisotropy. Their stiffness is the geometric mean of three principal values that run from 45 to 1000 meV Å². The higher magnons would be broadened by the electrons' spin flips. The model holds these small moments at a fixed size, so its magnons may be far off.", "The response is on a k-mesh of 600 points, with a smearing of 0.1 eV.", "A metal's distant couplings converge slowly. In our test on 142 metals of up to 16 atoms, by the force theorem, a k-mesh 1.5 times as fine, with the couplings faded out by 36 Å, changed the mean-field temperature by a median 1%. It changed those stiffnesses and magnon speeds that we would give as values by a median 3%, and one in ten by over 14%, and it reversed the order's stability against small turns in 9 of the metals.", "The remaining notes are on the crystal's structure and ground state.", "Another structure of this formula, one built by analogy with a form of Cu₂PO₄, in space group P-1, lies 31 meV per atom below the crystal.", "The magnetic order is undecided, since the lowest states are too close to rank with confidence.", "The crystal comes out as a metal with its U, which suits insulators: a U favours moments, and an order of charges or orbitals that would open a gap can be missed."]}, "run_times": {"this_property": ["r²SCAN single point (14 atoms, 5×5×5 k-mesh, spin-polarised, light settings): 17 s on 4 vCPUs (Intel Xeon).", "r²SCAN single point with exchange couplings (14 atoms, 600 k-points, spin-polarised): 8.5 min on 8 vCPUs (Intel Xeon).", "UppASD, classical Heisenberg Monte Carlo temperature scan with the model's ground state and spin waves (4 spins and 2,904 couplings per cell, supercells of some thousands of spins): 6.2 min on 2 vCPUs (AMD EPYC).", "Together these used 81 vCPU-minutes."]}}